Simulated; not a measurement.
{"formula": "BiSF", "space_group": "Pnma", "property": "effective masses", "method": {"name": "r²SCAN+rVV10 without spin–orbit coupling or phonons, as the bare bands' conductivity masses, averaged over each edge's carriers at 300 K", "program": "The DFT code and BoltzTraP2 26.3.1", "known_error": "Without spin–orbit coupling, masses in compounds of Tl, Pb, Bi, Po or At can be far off, and in our tests on two lead chalcogenides were about four times the measured ones or more."}, "notes": ["The layers lie in the ab plane.", "By the lengths of its bonds it only just counts as layered, so the mass within its layers needn't be that of separate sheets.", "A carrier's mass is the harmonic mean over directions.", "The distance to the next band is the least at one k-point, among the states within 0.1 eV of the edge.", "Spin–orbit coupling on its heavy atoms can change the masses markedly.", "Coordinates of k are in the reciprocal axes of the conventional cell.", "The remaining notes are on the crystal's structure and ground state.", "Without spin–orbit coupling, the gap in r²SCAN+rVV10 of a compound of Pb, Bi or Po can be far wider than the real one, as it is in PbTe and Bi₂Te₃.", "With spin–orbit coupling a gap in r²SCAN+rVV10 is usually too narrow, so it needn't be nearer the real one than the gap without."], "structure": {"cell": {"a": 6.697, "b": 3.915, "c": 8.539}, "sites": [["Bi", "4c", 0.244, 0.25, 0.0888], ["S", "4c", 0.0314, 0.25, 0.8259], ["F", "4c", 0.1333, 0.25, 0.4541]], "relaxed_in": "r²SCAN+rVV10", "starting_structure": "a calculated one from the Alexandria database"}, "values": {"electron_mass_mₑ": 0.47, "electron_masses_by_direction_mₑ": {"along b": 0.28, "along a": 0.45, "along c": 1.5}, "electron_mass_within_layers_mₑ": 0.35, "electron_density_of_states_mass_mₑ": 1.2, "effective_density_of_conduction_states_at_300_K_per_cm3": 3.4e+19, "conduction_bottom_at": "zone-boundary point k = (0.5, 0, 0.5)", "distance_to_the_next_conduction_band_eV": 0.0, "hole_mass_mₑ": 0.9, "hole_masses_by_direction_mₑ": {"along a": 0.82, "along b": 0.94, "along c": 0.95}, "hole_mass_within_layers_mₑ": 0.88, "hole_density_of_states_mass_mₑ": 3.4, "effective_density_of_valence_states_at_300_K_per_cm3": 1.6e+20, "valence_top_at": "near k = (0.32, 0.25, 0)", "distance_to_the_next_valence_band_eV": 0.0}, "ground_state": {"method": "r²SCAN+rVV10", "program": "dft", "energy_above_hull_meV_per_atom": 3, "magnetic_order": "none"}, "notes_on_the_results": {"notes": ["Two bands meet at the conduction bottom."]}, "run_times": {"this_property": ["r²SCAN+rVV10 single point with band energies, 6 runs (12 atoms, 54 k-points): from 6 s (bands at 54 k-points) to 15 s (bands at 275 k-points) on 16 vCPUs (AMD EPYC), summing to 67 s.", "r²SCAN+rVV10 single point with band energies (12 atoms, 54 k-points, bands at 1 k-point): 11 s on 4 vCPUs (AMD EPYC).", "BoltzTraP2, band interpolation and Boltzmann transport (12 atoms, 6 bands, 799 irreducible k-points): 31 s on 4 vCPUs (AMD EPYC).", "Together these used 21 vCPU-minutes."]}}